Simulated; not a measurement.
{"formula": "NaMnF3", "space_group": "Pnma", "property": "the elastic constants, and the bulk, shear and Young's moduli", "method": {"name": "small strains, starting from the crystal as relaxed in RPBE", "program": "our DFT code", "run_in": "RPBE", "as_run": ["Our DFT code strained the relaxed crystal, in RPBE."], "in_general": "The cell is strained slightly along each independent direction, its atoms are relaxed, and the elastic constants are read from the stresses, in the ground state's own method and magnetic order. The moduli are Hill's means for a dense polycrystal at 0 K. They say how a perfect crystal gives at first, and nothing of when it yields or breaks. Our DFT code, VASP or ABINIT gives the forces and stresses, and our own scripts fit the constants to them. Outside our DFT code they also relax the atoms, and they correct VASP's stress for its cutoff."}, "notes": ["Our DFT code strained the relaxed crystal, in RPBE."], "structure": {"cell": {"a": 5.92, "b": 8.286, "c": 5.72}, "sites": [["Na", "4c", 0.0531, 0.25, 0.5141], ["Mn", "4a", 0, 0, 0], ["F", "4c", 0.4504, 0.25, 0.3871], ["F", "8d", 0.1979, 0.5599, 0.3054]], "relaxed_in": "RPBE", "starting_structure": "a measured one from the Crystallography Open Database"}, "values": {"bulk_modulus_in_GPa": 51, "shear_modulus_in_GPa": 24, "Young's_modulus_in_GPa": 61}, "notes_on_the_results": {"notes": ["Elastic constants in GPa (atoms relaxed under strains of about 1%, x along a and y in the plane of a and b): C₁₁ = 91.8, C₁₂ = 34.2, C₁₃ = 38.5, C₂₂ = 83.2, C₂₃ = 32.0, C₃₃ = 80.3, C₄₄ = 20.9, C₅₅ = 24.2, C₆₆ = 23.0.", "A polycrystal, by Hill's mean: bulk modulus 51.5 GPa, shear modulus 23.6 GPa, Young's modulus 61.3 GPa, Poisson's ratio 0.30."]}, "run_times": {"this_calculation": ["Our DFT code, RPBE relaxation in a fixed cell for the elastic constants, 7 runs (20 atoms, 72 k-points, spin-polarised): from 12 s (3 steps) to 27 s (4 steps) on 16 vCPUs, summing to 2.0 min."]}}